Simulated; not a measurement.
{"formula": "ScIr2Ga", "space_group": "P4/mmm", "property": "Bader charges", "method": {"name": "r²SCAN, with Bader's analysis of the density", "program": "our DFT code", "known_error": "In our tests on over 100 crystals, our DFT code's and VASP's mean charges of an element differed by 0.01 e in the median, and by about 0.3 e at most, in perchlorates, where our DFT code's match a calculation with all the electrons."}, "notes": ["A Bader charge is not an oxidation state: in a salt it's usually smaller, and in an alloy it also counts how the atoms share the space.", "Our own script averages the atoms' charges, and gives any maximum of the density on a bond between two like atoms of a non-metal or metalloid to those atoms.", "Electrons between the atoms, as in an electride, count as an atom's unless the density has a maximum there.", "The values leave out spin–orbit coupling."], "structure": {"cell": {"a": 4.223, "c": 3.37}, "sites": [["Sc", "1a", 0, 0, 0], ["Ir", "2e", 0, 0.5, 0.5], ["Ga", "1c", 0.5, 0.5, 0]], "relaxed_in": "r²SCAN", "starting_structure": "a calculated one from the Alexandria database"}, "values": {"mean_charges_e": {"Sc": 1.62, "Ir": -1.1, "Ga": 0.59}, "mean_basin_volumes_Å3": {"Sc": 8.8, "Ir": 19.9, "Ga": 11.5}}, "ground_state": {"method": "r²SCAN", "program": "our DFT code", "energy_above_hull_meV_per_atom": 11, "magnetic_order": "none"}, "notes_on_the_results": {"notes": ["The remaining notes are on the crystal's structure and ground state.", "The crystal lies 11 meV per atom above another structure of this formula, one from the Materials Project in space group Fm-3m."]}, "run_times": {"this_property": ["Our DFT code, r²SCAN single point with Bader charges (4 atoms, 3,388 k-points): 18 s on 4 vCPUs (AMD EPYC)."]}}